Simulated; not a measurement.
{"formula": "NbRhAl", "space_group": "P6_3/mmc", "property": "orbital make-up of the electronic states", "method": {"name": "r²SCAN, with Löwdin's projections of the states", "program": "our DFT code", "known_error": "In our tests on 61 crystals, our DFT code and VASP agreed within 0.05 eV on a centre and 1 point on a share nine times in ten, but another choice of orbitals often changes a share by 10 to 60% of itself, and typically moves a centre by 0.1 eV, or by 0.3 for an early metal's d and 0.7 for a metal's p."}, "notes": ["Our DFT code projects the states on free atoms' orbitals, made orthogonal by Löwdin's method, and our own script averages over energy, so counts and shares are approximate.", "A shell's centre is the mean energy of the middle 80% of its filled states, over all its element's atoms, and its marks are the means around their 10% and 90% points. Its count includes its share of the bonds, so a formally empty shell has one too.", "Energies are from the Fermi level, and states are counted down to −12 eV, or −17 for Nb 4d and Al 3p. A shell may have gaps between its marks, so its centre is a mean and needn't be a level. Weight in a distant band can pull a mark far out, and the centre too.", "Densities of states are of both spins, and are converged to about 5%, except beside narrow peaks and in dips. Those at the Fermi level are averaged over about 0.1 eV, so beside a steep edge they take in its tail.", "The rest of the states lies in shells that aren't named, such as most elements' outer s, or in no orbital, as between the atoms. Most metals' empty p shells aren't projected on, so their neighbours' counts and shares take in part of that weight."], "structure": {"cell": {"a": 4.492, "c": 5.218}, "sites": [["Nb", "2a", 0, 0, 0], ["Rh", "2c", "1/3", "2/3", 0.25], ["Al", "2d", "1/3", "2/3", 0.75]], "relaxed_in": "r²SCAN", "starting_structure": "a calculated one from the Alexandria database"}, "values": {"filled_shells": {"Nb 4d": {"electrons_per_atom": 4.2, "centre_eV": -2.67, "lower_mark_eV": -5.5, "upper_mark_eV": -0.6}, "Rh 4d": {"electrons_per_atom": 8.4, "centre_eV": -3.12, "lower_mark_eV": -4.9, "upper_mark_eV": -1.3}, "Al 3p": {"electrons_per_atom": 2.1, "centre_eV": -3.49, "lower_mark_eV": -6.0, "upper_mark_eV": -1.0}}, "states_at_the_fermi_level_per_eV_per_atom": 0.42, "mean_states_per_eV_per_atom_in_ranges_from_the_fermi_level": {"−1.5 to 0 eV": 0.66, "−0.3 to 0 eV": 0.4, "0 to 0.3 eV": 0.41, "0 to 1.5 eV": 0.75}, "shares_at_the_fermi_level_percent": {"Nb 4d": 60, "Rh 4d": 27, "Al 3p": 8, "the rest": 4}, "states_at_the_fermi_level_per_eV_per_atom_of_its_element": {"Nb 4d": 0.76, "Rh 4d": 0.35, "Al 3p": 0.11}}, "ground_state": {"method": "r²SCAN", "program": "our DFT code", "energy_above_hull_meV_per_atom": 91, "magnetic_order": "none"}, "notes_on_the_results": {"notes": ["Within 1.5 eV of the Fermi level the density of states, per eV and atom and averaged over about 0.1 eV, is highest (1.08) at +1.25 eV. Within 1.5 eV of the Fermi level it is lowest (0.37) at +0.25 eV."]}, "run_times": {"this_property": ["Our DFT code, r²SCAN single point with density of states (6 atoms, 567 k-points, 3,757-point k-mesh for the density of states): 14 s on 4 vCPUs (AMD EPYC)."]}}